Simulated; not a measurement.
{"formula": "CuHg2GaTe4", "space_group": "I-4", "property": "surface energy and work function", "of": {"face": "(1 0 2)", "terminations": ["CuHg2GaTe3, with Te at 0.20 Å beneath it as cut", "Te, with CuHg2GaTe3 at 0.20 Å beneath it as cut"]}, "method": {"name": "r²SCAN+rVV10 on a slab", "program": "dft", "known_error": "In our r²SCAN tests, work functions were 0.2 eV too low on average and up to 0.7 (37 faces of 16 crystals), and five elements' mean surface energies within 21% of measurement; compounds' are untested."}, "notes": ["The surface stress is rough: in our test on one face of a metal, it went from 0.8 to 1.9 N/m with the mesh and the thickness.", "The cut breaks 3.6 Hg–Te (2.82 to 2.84 Å), 1.8 Cu–Te (2.55 Å) and 1.8 Ga–Te (2.64 Å) bonds per nm², for the two new faces together.", "The slab's two sides differ, so its energy and stress are their means, and any pair of numbers is in the order of the terminations.", "The slab is bare and stoichiometric. A learned potential (PET-OMat) chose its cut and starting positions, from which r²SCAN+rVV10 relaxed it, with its middle held. A reconstruction may have been missed, and no other thickness was tried.", "The values leave out spin–orbit coupling.", "The remaining notes are on the crystal's structure and ground state.", "r²SCAN+rVV10 puts Cu's and Ag's filled d levels too high, so such a compound's gap is typically 0.6 to 1.1 eV too narrow, and can close."], "caution": "Some of these results are doubtful; see the notes after them.", "values": {"mean_surface_energy_J_per_m2": 0.38, "work_function_eV": null, "mean_tensile_surface_stress_averaged_over_directions_N_per_m": 0.3, "outer_atoms_move_out_from_slab_middle_A": [{"Te": {"least": 0.03, "greatest": 0.32}, "Cu": -0.51, "Hg": -0.58, "Ga": -0.62}, {"Te": 0.06}]}, "structure": {"cell": {"a": 6.289, "c": 12.348}, "sites": [["Cu", "2a", 0, 0, 0], ["Hg", "2b", 0, 0, 0.5], ["Hg", "2c", 0, 0.5, 0.25], ["Ga", "2d", 0, 0.5, 0.75], ["Te", "8g", 0.2179, 0.2454, 0.8784]], "relaxed_in": "r²SCAN+rVV10", "starting_structure": "a calculated one from the Alexandria database", "slab": {"atoms": 40, "thickness_A": 11.0, "surface_cell": {"a": 6.29, "b": 17.63, "gamma": 90.0}}}, "ground_state": {"method": "r²SCAN+rVV10", "program": "dft", "energy_above_hull_meV_per_atom": 0, "magnetic_order": "none"}, "notes_on_the_results": {"notes": ["The crystal has next to no gap, but the slab has one of 0.88 eV, and its Fermi level is taken at the middle of that. So its levels are unreliable, and aren't given as values.", "The atoms of so soft a crystal can stay where the learned potential left them, with forces under the limit, so the outer atoms' moves are unsure.", "Another cut of this face gives 0.44 J/m², as the mean of its two sides."]}, "run_times": {"this_property": ["The learned potential PET-OMat, first guess at the structure, which DFT may not use (8 atoms): 12 s on 4 vCPUs (AMD EPYC).", "The learned potential PET-OMat, screening and relaxations of candidate slabs, 3 runs (at most 112 atoms): from 57 s (1 face) to 7.5 min (14 faces) on 16 vCPUs (AMD EPYC), summing to 10 min.", "r²SCAN+rVV10 relaxation in a fixed cell, 5 runs (cell with vacuum): from 91 s (24 atoms, 36 k-points, 6 steps) to 9.1 min (80 atoms, 12 k-points, 7 steps) on 16 vCPUs (AMD EPYC), summing to 19 min.", "r²SCAN+rVV10 single point, 10 runs: from 40 s (8 atoms, 960 k-points) to 5.7 min (80 atoms, 18 k-points, cell with vacuum) on 16 vCPUs, summing to 25 min.", "r²SCAN+rVV10 single point with band energies, 4 runs (cell with vacuum): from 1.9 min (24 atoms, 64 k-points, bands at 20 k-points) to 8.8 min (80 atoms, 18 k-points, bands at 11 k-points) on 16 vCPUs, summing to 23 min.", "Together these used 21 vCPU-hours.", "These runs were for 5 cuts of its faces together."]}}